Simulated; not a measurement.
{"film": "amorphous La₂Hf₂O₇", "guest": "Be", "method": "Plane-wave PAW DFT in our DFT code, at Γ, in fixed periodic cells with one added atom of the guest. Many starts were proposed by a learned potential, and r²SCAN found every structure here, with a cutoff of 330 eV, coarse grids and a held total spin. Energies are single points at those structures, with a free spin and the program's search for lower electronic states, in r²SCAN, r²SCAN+rVV10 and PBEsol at 570 eV, and in HSE06 and DD-PBE0 at 510 eV. (The cutoffs are smooth, and the program's warnings quote their upper ends, 10% higher.) Another method may prefer another site, spin or path than r²SCAN's. DD-PBE0 is PBE0 with 1/ε∞ of exact exchange, here 0.24. A full shell with a wide gap was tested for a magnetic state only in r²SCAN. There is no spin–orbit coupling, and no thermal or zero-point term. A cell's highest filled and lowest empty Kohn–Sham levels are given where they lie at the guest, shifted for its images, which can put them outside the gap.", "cells": "The film is modelled by 6 periodic cells, with no surface, which were chosen from 8 for a low energy and a wide gap. First the learned potential PET-MAD-S 1.6 quenched them from the melt at a median rate of about 80 K/ps, with springs to keep hot anions from pairing. r²SCAN, in an earlier build of our DFT code, then aged each by keeping whichever of over 100 local disturbances lowered it, and r²SCAN+rVV10 relaxed it to zero stress. This record uses 2 of them.", "check_against_measurements": "We found no measured energy of solution or charge level to check these against. Ten ions' bonds in silica, two silicate glasses and As₂Se₃ were a mean of 3.7% from those in X-ray absorption, and mostly too long, which missed our mark of 3%. The measured ions have compensating charges nearby, which these lack, and six are in a glass of another composition.", "known_errors": "Cells scatter by a median 0.14 eV, and in 10 trials another seed's first search moved the stablest energy by a mean of 0.15 eV (each about 6% of a typical one), and at worst by 0.65 eV. In cells four times as large, 9 energies at charge +1 moved by a mean of 0.02 eV (about 1%), 16 at +2 by 0.10 eV (2%), and 10 at higher charges by 0.25 eV (5%), and at worst by 0.53 eV. About a tenth of charged sites have a potential that is centred away from the guest, and can be further off. VASP's r²SCAN, at the same structures, differed from 21 energies of solution by a mean of 0.04 eV (1.5%). A search twice as hard found a site over 0.1 eV lower for 16 of 81 charges, and ended that much higher for 3. Real films have rarer and deeper sites, and other defects, than a few small cells do, and their density may differ.", "film_alone": {"atoms_in_a_cell": {"Hf": 20, "La": 20, "O": 70}, "density_g_per_cm3": 7.73, "r²SCAN_permittivity_at_Γ_as_a_median_of_three_cells": {"static": 21.91, "optical": 4.13}, "gap_at_Γ_eV": {"r²SCAN": 4.1, "r²SCAN+rVV10": 4.03, "PBEsol": 3.6, "HSE06": 5.19, "DD-PBE0": 5.84}}, "definitions": "An energy of solution is that of moving one atom from its own crystal (hcp Be, relaxed in each semilocal method on a dense mesh), or from the vacuum, to the lowest site found in a cell. Any electrons go to or from the middle of that method's gap. A real contact sets another Fermi level, and each eV higher adds the charge × 1 eV, so a negative energy needn't mean that the metal dissolves. A charge is the whole cell's, and needn't be the guest's oxidation state. Its images are corrected by Kumagai and Oba's scheme. Charges from 0 to +2 were tried. A learned potential relaxed over 100 starts in a cell, in its voids and its bonds, and at each charge r²SCAN relaxed the lowest few and some others. In cell 1 r²SCAN also started from low sites found there for Re, Cu and Co. In cell 2 r²SCAN also started from low sites found there for W, Zn and Co. The guest replaces no atom, so a slow reaction with the film could end lower. A charge has values only if r²SCAN leaves no loose electron, hole or spin in the film in at least half of the cells, though the film's own bonds may take up or give a pair of electrons. A level under 0 or over the gap lies in a band. Two of the film's atoms count as bonded up to 0.33 Å over their covalent radii's sum, unless both are Si, Ge, B or P and they share two or more N, O or C neighbours. A bond is listed as broken or made only if their distance also changes by over 0.5 Å, and a metal's contacts with metals, Si or Ge aren't listed.", "stablest_charge_at_mid-gap": {"r²SCAN": "+2", "r²SCAN+rVV10": "+2", "PBEsol": "+2", "HSE06": "+2", "DD-PBE0": "+2"}, "its_mean_energy_of_solution_eV": {"from_its_crystal": {"r²SCAN": -3.36, "r²SCAN+rVV10": -3.51, "PBEsol": -3.15}, "from_the_free_atom": {"r²SCAN": -7.16, "r²SCAN+rVV10": -7.39, "PBEsol": -7.13, "HSE06": -7.43, "DD-PBE0": -7.44}}, "methods_agree_on": {"the_sign_from_its_crystal": true, "the_sign_from_the_free_atom": true}, "by_charge": {"+2": {"mean_from_its_crystal_eV": {"r²SCAN": -3.36, "r²SCAN+rVV10": -3.51, "PBEsol": -3.15}, "mean_from_the_free_atom_eV": {"r²SCAN": -7.16, "r²SCAN+rVV10": -7.39, "PBEsol": -7.13, "HSE06": -7.43, "DD-PBE0": -7.44}, "r²SCAN_lowest_sites": {"cell 1": {"from_its_crystal_eV": -3.39, "charge_correction_in_that_eV": 0.29, "film's_bonds_changed": {"broken": {"Hf–O": 1, "La–O": 9}, "made": {"Hf–O": 2, "La–O": 11}}, "neighbours_Å": "O 1.57, O 1.61, O 1.63, O 1.74", "guest's_Bader_charge_e": 1.75, "cell's_moment_μB": 0, "atoms_within_3.6_Å_of_the_guest_xyz": "O -0.96 1.13 -0.53; O 1.56 0.36 -0.08; O -0.10 -1.47 -0.69; O -0.44 -0.44 1.63; Hf -0.69 -2.45 1.05; Hf 2.31 -1.68 -0.46; La -2.77 0.52 1.18; La -0.02 3.04 0.37; Hf 2.71 0.96 1.60; O 1.33 -2.96 0.90; O -0.36 -0.17 -3.41; Hf -0.21 -2.19 -2.68; O 1.76 -1.60 -2.54; La 2.16 0.92 -2.58; O -2.70 -2.17 0.75; O -3.39 -0.18 -1.07; Hf -0.36 0.70 3.51"}, "cell 2": {"from_its_crystal_eV": -3.33, "charge_correction_in_that_eV": 0.22, "film's_bonds_changed": {"broken": {"Hf–O": 1, "La–O": 10}, "made": {"Hf–O": 3, "La–O": 7}}, "neighbours_Å": "O 1.63, O 1.66, O 1.67, O 1.68", "guest's_Bader_charge_e": 1.76, "cell's_moment_μB": 0, "atoms_within_3.6_Å_of_the_guest_xyz": "O -0.69 -0.76 1.27; O 1.33 -0.94 -0.33; O 0.28 1.62 0.31; O -0.94 -0.33 -1.36; Hf 0.88 -0.82 -2.36; Hf 0.51 -2.59 0.92; La -1.40 1.23 2.47; O 1.07 1.20 -2.79; La -2.80 -1.56 0.41; Hf 1.93 2.49 1.34; O 2.06 -1.81 2.07; Hf -0.58 3.40 -0.54; O -1.60 2.44 -2.01; Hf -2.51 0.57 -2.44"}}}}, "charges_with_no_value": {"0": "In r²SCAN an electron lies in the film, away from the guest, in most or all of the cells.", "+1": "In r²SCAN an electron lies in the film, away from the guest, in most or all of the cells."}, "run_times": ["the guest's starting places, by geometry alone, 2 runs: 8 s each on 4 vCPUs (AMD EPYC 9755).", "relaxations with a learned potential, and not DFT, 12 runs (111 atoms): 3 to 13 s each on one shared H100.", "relaxations at each charge, in r²SCAN at the searches' cutoff, in our DFT code, 2 runs (111 atoms): 49 to 52 s each on one H100.", "relaxations at each charge, in r²SCAN at the searches' cutoff, in our DFT code, 4 runs (111 atoms): 2 to 621 s each on 4 vCPUs (AMD EPYC 9755).", "single points in r²SCAN, then r²SCAN+rVV10, then PBEsol, with the search for lower states, in our DFT code, 4 runs (110 to 111 atoms): 259 to 515 s each on 8 vCPUs (AMD EPYC 9755, Intel Xeon).", "single points in HSE06, then DD-PBE0, with the search for lower states, in our DFT code, 4 runs (110 to 111 atoms): 18 to 22 s each on one H100.", "relaxations of the film with the guest taken out, in r²SCAN at the searches' cutoff, in our DFT code, 3 runs (110 atoms): 146 to 344 s each on 4 vCPUs (AMD EPYC 9755).", "single points in r²SCAN, with the search for lower states, in our DFT code, 3 runs (110 atoms): 131 to 279 s each on 8 vCPUs (AMD EPYC 9755).", "the free atom in r²SCAN, in our DFT code (1 atoms): 161 s on 8 vCPUs (AMD EPYC).", "the free atom in r²SCAN+rVV10, in our DFT code (1 atoms): 165 s on 8 vCPUs (AMD EPYC).", "the free atom in PBEsol, in our DFT code (1 atoms): 28 s on 8 vCPUs (AMD EPYC).", "the free atom in HSE06, in our DFT code (1 atoms): 61 s on 8 vCPUs (AMD EPYC).", "the free atom in DD-PBE0, in our DFT code (1 atoms): 58 s on 8 vCPUs (AMD EPYC).", "the guest's own crystal, relaxed in r²SCAN, in our DFT code (2 atoms): 19 s on 8 vCPUs (AMD EPYC).", "the guest's own crystal, relaxed in r²SCAN+rVV10, in our DFT code (2 atoms): 23 s on 8 vCPUs (AMD EPYC).", "the guest's own crystal, relaxed in PBEsol, in our DFT code (2 atoms): 16 s on 8 vCPUs (AMD EPYC)."]}